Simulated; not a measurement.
{"what": "Modifying a surface, as before an etch: added Cl, on bare Pt(110)", "coverage": "4 Cl atoms in the cell, which is 4.6 per nm², or 1/2 for each (1×1) cell of the unreconstructed face", "series": "The coverage changes, through 1, 2, 4, 6, 8, 12 and 16 in the cell.", "method": "Plane-wave PAW DFT in our DFT code, with a smooth cutoff centred on 570 eV, a shifted 3×4 mesh, a dipole correction, and Gaussian smearing of 0.2 eV, extrapolated to zero. Slabs and gases were relaxed in r²SCAN+rVV10. RPBE and rev-vdW-DF2 are single points on the r²SCAN+rVV10 structures and lattice, and of those only rev-vdW-DF2 has dispersion. The cell keeps the untreated lattice, so a modified layer can be strained. Energies have no zero-point, thermal or spin–orbit terms, and none is a barrier. Each slab's energy had a search for lower electronic states, spin-polarised ones included. Each gas is the lowest of a few shapes, in each functional's own lowest spin, which needn't be the measured ground state.", "starting_surface": "Pt₆₄, over 87.2 Å². The slab was cut from the bulk crystal, with 8 atomic layers. The lowest 3 are held at the bulk's places. It lacks any reconstruction that needs a larger cell or another number of atoms, which the real clean face can have.", "search": "Basin hopping with short anneals, on the learned potentials PET-MAD-XS and PET-MAD-S (1.6), which have no spin, tried 8,521 structures, with the added atoms on the surface, in its bonds and beneath it. The surface's own atoms could move, but none was added or lost. A structure didn't count if a molecule had come off, if two like added atoms had bonded, if one lay among the held atoms, or if it stood over 6 Å above the starting top. DFT calculated 16 of them and relaxed 9, with PET-MAD-S choosing the optimiser's steps. The lowest in this cell needn't be the real surface's form, nor one that it can reach.", "known_errors": "This kind's check against measurements passed for structures, and missed for energies and levels. In r²SCAN+rVV10, 25 bond lengths of adatoms on metals, Si and Ge were off by a mean 1.3% (0.03 Å), and the commonest site was right in all 30 layers, though for I on Ni(100) the lowest structure was a rebuilt one, and not the measured overlayer. It overbound H, O, Cl and I on metals by a mean 12% of the bond to the free atom (0.41 eV in 14 cases, against a mark of 8%), and by 28% in the four with a halogen. On those 14, rev-vdW-DF2 erred by 12% and RPBE by 5%. They take the lowest calculated coverage, which can be below the measured one. In r²SCAN+rVV10, eight changes of a work function, ionisation energy or electron affinity were off by a mean 38% (0.51 eV, against a mark of 25%), and 11 of 12 measured signs were right. The largest error was 87% (2.6 eV), for O on diamond, where the search found a rebuilt layer that the real surface needn't have. Against nine measured enthalpies of reactions among main-group gases, the bare electronic energies were off by a mean 2% (0.16 eV) in r²SCAN+rVV10, 8% in RPBE, 5% in rev-vdW-DF2 and 2% in HSE06. Against four of tungsten's fluorides, which also lack spin–orbit coupling, r²SCAN+rVV10 overbound by a mean 7% (0.9 eV). Removal energies haven't been checked against measurements, and aren't etch rates. They can jump by several eV between coverages, with how well the hole heals. Of about 1,600 whose remaining atoms another calculation also reached, a fifth were over 10% lower with the rest in its lowest known form. RPBE's removal energies can be far below the others'. In one test each on Si, TiN and HfO₂, relaxing the slabs in RPBE at its own volume raised them by 1, 5 and 19% (up to 0.65 eV), which closed under a fifth of that difference. A second search, twice as hard and from another seed, ended over 0.05 eV a cell above or below the first in 3 of 78 plain overlayers, and in 33 of 76 rebuilt layers. Those 33 differed by a median 3% of the mean reaction energy (0.04 eV), and four by over 10%. On the same structures and one k-point, VASP differed from our DFT code by a mean 0.7% in both 173 reaction energies (0.01 eV) and 100 removal energies (0.03 eV).", "doubts": ["Some of these results are doubtful; see the notes after them."], "lowest_structure_in_r²SCAN+rVV10": "The added atoms lie on the surface, and break none of its back bonds.", "reaction_energies_eV (negative is downhill)": [{"reaction": "1/2 Cl₂(g) → Cl(surface)", "mean_from_the_starting_surface": {"r²SCAN+rVV10": -2.18, "RPBE": -1.56, "rev-vdW-DF2": -1.99}, "methods_on_its_sign": "they agree", "mean_from_2_to_4_in_the_cell": {"r²SCAN+rVV10": -2.16, "RPBE": -1.54, "rev-vdW-DF2": -1.98}}, {"reaction": "Cl(g) → Cl(surface)", "mean_from_the_starting_surface": {"r²SCAN+rVV10": -3.49, "RPBE": -2.86, "rev-vdW-DF2": -3.41}, "methods_on_its_sign": "they agree"}, {"reaction": "HCl(g) → Cl(surface) + 1/2 H₂(g)", "mean_from_the_starting_surface": {"r²SCAN+rVV10": -1.22, "RPBE": -0.66, "rev-vdW-DF2": -1.13}, "methods_on_its_sign": "they agree"}], "taking_off_an_atom": {"about": "The energy to take one atom of the surface into the gas, alone or with ligands from within 5 Å. PET-MAD-S ranked up to 12 unlike atoms that have enough within that reach, mostly with only their own and the nearest others, and DFT relaxed what the easiest of those left behind. That had no further search, so each value is an upper bound on its reaction's energy in this cell. A lone atom was taken from a modified site. Bonds and moves are net changes, since a like atom can drop into the hole. Only these products were tried.", "from_this_surface": [{"leaves_as": "Pt(g)", "its_unpaired_electrons_in_r²SCAN+rVV10": 2, "energy_eV": {"r²SCAN+rVV10": 6.38, "RPBE": 4.77, "rev-vdW-DF2": 6.12}, "methods_on_the_sign": "they agree", "bonds_cut": {"Pt–Pt": 7, "Pt–Cl": 1}, "atoms_tried": 1, "largest_move_of_the_rest_Å": 1.3, "doubts": ["Some of these results are doubtful; see the notes after them."], "notes_on_the_results": {"doubts": ["In r²SCAN+rVV10 the program warned of: unconfirmed nonmagnetic state."]}}, {"leaves_as": "PtCl₂(g)", "its_unpaired_electrons_in_r²SCAN+rVV10": 2, "energy_eV": {"r²SCAN+rVV10": 5.31, "RPBE": 3.3, "rev-vdW-DF2": 4.98}, "methods_on_the_sign": "they agree", "bonds_cut": {"Pt–Pt": 7, "Pt–Cl": 3}, "its_ligands": "It had 1 of its 2 ligands, and took 1 from other atoms.", "atoms_tried": 3, "largest_move_of_the_rest_Å": 0.24, "doubts": ["Some of these results are doubtful; see the notes after them."], "notes_on_the_results": {"doubts": ["It's magnetic in r²SCAN+rVV10 (7.4 μB over all atoms) but hardly or not at all in RPBE, so that may be r²SCAN's known excess of magnetism.", "In r²SCAN+rVV10 the program warned of: unconfirmed state.", "In RPBE the program warned of: unconfirmed state.", "In rev-vdW-DF2 the program warned of: unconfirmed state."]}}, {"leaves_as": "PtCl₄(g)", "its_unpaired_electrons_in_r²SCAN+rVV10": 2, "energy_eV": {"r²SCAN+rVV10": 8.82, "RPBE": 5.88, "rev-vdW-DF2": 8.16}, "methods_on_the_sign": "they agree", "bonds_cut": {"Pt–Pt": 11, "Pt–Cl": 8}, "its_ligands": "It had none of its 4 ligands, and took 4 from other atoms.", "atoms_tried": 1, "largest_move_of_the_rest_Å": 0.2, "doubts": ["Some of these results are doubtful; see the notes after them."], "with_the_rest_in_its_lowest_known_form": {"about": "Another calculation reached a lower structure of the remaining atoms, by taking PtCl₂ off the surface with added Cl (2 in the cell). Getting there from this one may take several hops, which weren't calculated.", "energy_eV": {"r²SCAN+rVV10": 7.84, "RPBE": 5.13, "rev-vdW-DF2": 7.24}, "doubts": ["Some of these results are doubtful; see the notes after them."], "notes_on_the_results": {"doubts": ["It's magnetic in r²SCAN+rVV10 (15.1 μB over all atoms) but hardly or not at all in RPBE, so that may be r²SCAN's known excess of magnetism.", "In r²SCAN+rVV10 the program warned of: unconfirmed state.", "In RPBE the program warned of: unconfirmed state.", "In rev-vdW-DF2 the program warned of: unconfirmed state."]}}, "notes_on_the_results": {"doubts": ["It's magnetic in r²SCAN+rVV10 (15.9 μB over all atoms) but hardly or not at all in RPBE, so that may be r²SCAN's known excess of magnetism.", "In r²SCAN+rVV10 the program warned of: unconfirmed state.", "In RPBE the program warned of: unconfirmed state.", "In rev-vdW-DF2 the program warned of: unconfirmed state."]}}], "from_the_starting_surface": [{"leaves_as": "Pt(g)", "its_unpaired_electrons_in_r²SCAN+rVV10": 2, "energy_eV": {"r²SCAN+rVV10": 6.12, "RPBE": 4.68, "rev-vdW-DF2": 5.86}, "methods_on_the_sign": "they agree", "bonds_cut": {"Pt–Pt": 7}, "atoms_tried": 3, "largest_move_of_the_rest_Å": 0.16, "doubts": ["Some of these results are doubtful; see the notes after them."], "notes_on_the_results": {"doubts": ["It's magnetic in r²SCAN+rVV10 (15.1 μB over all atoms) but hardly or not at all in RPBE, so that may be r²SCAN's known excess of magnetism.", "In r²SCAN+rVV10 the program warned of: unconfirmed state.", "In RPBE the program warned of: unconfirmed state.", "In rev-vdW-DF2 the program warned of: unconfirmed state."]}}]}, "the_modified_layer": {"about": "All in r²SCAN+rVV10, as means over each group. For the surface's own atoms, two numbers are the values before and after the modification. Bonds are judged by distance. A back bond joins two of the starting surface's atoms, other than H and terminal groups, and counts as broken once it's 25% longer or another atom has gone into it. ICOHP (more negative for a stronger covalent bond, and not a bond energy) and the bond order ICOBI come from our DFT code's own, still provisional projection, and compare only between bonds of the same elements. Bader's charges are left out where their basins are in doubt. Löwdin's depend on the projection, and show only trends.", "added_atoms": [{"atoms": "4 Cl, bonded to 2 Pt", "height_over_those_Å": 1.93, "Bader_charge_e": -0.32, "Löwdin_charge_e": -0.24, "Cl–Pt": {"length_Å": 2.369, "ICOHP_eV": -2.34, "ICOBI": 0.35}}], "lowest_and_highest_added_atom_over_the_starting_top_Å": [1.97, 1.97], "mean_distance_to_the_nearest_like_added_atom_Å": {"Cl": 3.92}, "the_surface's_atoms": [{"atoms": "8 Pt, bonded to 1 Cl of the added atoms", "rise_Å": 0.03, "Bader_charge_e": [-0.03, 0.13], "change_of_Löwdin_charge_e": 0.14, "size_of_the_Hirshfeld_moment_μB": [0.37, 0], "back_bonds_an_atom": {"before": 7.0, "kept": 7.0}, "kept_back_bonds": {"to": "Pt", "length_Å": [2.706, 2.732], "ICOHP_eV": [-1.25, -1.15], "ICOBI": [0.221, 0.197]}}], "broken_back_bonds_in_the_cell": 0, "the_cell's_net_and_summed_absolute_moments_μB": {"before": [19.29, 19.3]}}, "levels_eV": {"work_function_before_and_after": {"r²SCAN+rVV10": [5.34, 5.83], "RPBE": [5.12, 5.54], "rev-vdW-DF2": [5.57, 5.82]}, "its_change": {"r²SCAN+rVV10": 0.49, "RPBE": 0.42, "rev-vdW-DF2": 0.25}}, "other_structures": {"others_that_r²SCAN+rVV10_relaxed_to_within_0.01_to_0.2_eV_a_cell": 1}, "structure": {"about": "Relaxed in r²SCAN+rVV10, in Cartesian Å, and without its 40 deepest atoms.", "cell": [[11.102, 0.0, 0.0], [0.0, 7.851, 0.0], [0.0, 0.0, 29.0]], "added": ["Cl 4.16 0.00 13.57", "Cl 9.71 0.01 13.57", "Cl 9.71 3.93 13.57", "Cl 4.16 3.93 13.57"], "others": ["Pt 11.09 7.85 11.64", "Pt 11.09 3.92 11.64", "Pt 5.54 7.85 11.64", "Pt 5.54 3.92 11.64", "Pt 8.34 7.85 11.64", "Pt 8.34 3.92 11.64", "Pt 2.79 7.85 11.64", "Pt 2.79 3.92 11.64", "Pt 1.39 5.89 10.41", "Pt 1.39 1.96 10.41", "Pt 6.94 5.89 10.41", "Pt 6.94 1.96 10.41", "Pt 9.71 5.89 10.31", "Pt 9.71 1.96 10.31", "Pt 4.16 5.89 10.31", "Pt 4.16 1.96 10.31", "Pt 0.01 3.93 8.96", "Pt 0.01 0.00 8.96", "Pt 5.56 3.93 8.96", "Pt 5.56 0.00 8.96", "Pt 8.31 3.93 8.96", "Pt 8.31 0.00 8.96", "Pt 2.76 3.93 8.96", "Pt 2.76 0.00 8.96"]}, "notes_on_the_results": {"doubts": ["In r²SCAN+rVV10 the program warned of: unconfirmed nonmagnetic state.", "Of the starting surface: It's magnetic in r²SCAN+rVV10 (19.3 μB over all atoms) but hardly or not at all in RPBE, so that may be r²SCAN's known excess of magnetism.", "Of the starting surface: In r²SCAN+rVV10 the program warned of: unconfirmed state.", "Of the starting surface: In RPBE the program warned of: unconfirmed state.", "Of the starting surface: In rev-vdW-DF2 the program warned of: unconfirmed state."]}, "run_times": ["r²SCAN+rVV10 relaxation of the starting surface in our DFT code, with other functionals' single points (64 atoms): 4,188 s on 16 vCPUs (AMD EPYC).", "r²SCAN+rVV10 relaxations of a gas in our DFT code, with other functionals' single points, 7 runs (1 to 5 atoms): 29 to 3,098 s each on 8 vCPUs (AMD EPYC, Intel Xeon).", "relaxations with the treatment undone, on the learned potential PET-MAD-S (1.6): 26 s on 32 vCPUs (AMD EPYC).", "r²SCAN+rVV10 relaxations of the surfaces that products leave behind, in our DFT code, with other functionals' single points, 2 runs (63 to 67 atoms): 1,064 to 5,711 s each on 32 vCPUs (AMD EPYC).", "basin hopping on the learned potentials PET-MAD-XS and PET-MAD-S (1.6), 2 runs (68 atoms): 483 to 825 s each on 16 vCPUs (AMD EPYC).", "r²SCAN+rVV10 relaxations of a coverage's candidates in our DFT code, with other functionals' single points (68 atoms): 8,740 s on 32 vCPUs (AMD EPYC)."]}